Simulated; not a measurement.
{"material": "amorphous HfAl₂O₅", "defect": "W in place of Hf", "method": "These results are calculated by density functional theory, in the hybrid HSE06 unless a key names another functional. The film is modelled by 6 periodic cells, with no surface, which were chosen from 8 for a low energy and a wide gap. First the learned potential PET-MAD-S 1.6 quenched them from the melt at about 70 K/ps, with springs to keep hot anions from pairing. r²SCAN then aged each by keeping whichever of over 100 local disturbances lowered it, and r²SCAN+rVV10 relaxed it to zero stress. Plain r²SCAN then relaxed its atoms once more. Each site is a random Hf atom of a cell. The film only relaxes about the defect, and isn't melted or annealed with it, so an impurity that was there during growth may be bonded otherwise. Our plane-wave PAW DFT code relaxed each charge at fixed volume and spin, first in r²SCAN (500 eV) from distorted starts and from the neighbouring charges' structures, and then in HSE06 (450 eV) from the best of those, at the k-point (¼, ¼, ¼), with Γ too for the band edges. Spin–orbit coupling and zero-point motion are left out. Charged cells have Kumagai and Oba's correction, and vertical levels that of Gake et al., both in our own code, with the film's dielectric constants from perturbation theory in r²SCAN, at Γ in one to three of its cells.", "known_error": "In our tests, mostly on vacancies, H and main-group guests in oxides and nitrides, a site's thermodynamic level in HSE06 moved by 0.05 eV in VASP at the same structures (root mean square), by 0.2 in a cell four times as large, and by 0.2 with 60% more starts, which moved a mean of six sites by 0.1. Most hardly moved, and a few by 1 eV or more. Those starts moved HSE06's vertical levels by 0.4 eV, and formation energies in both HSE06 and r²SCAN by 0.2, apart from two sites in Si₃N₄. Where we compared them, HSE06's gaps of such cells lay from about 1.5 eV under measured ones (SiO₂ and AlN) to about 1 over (Nb₂O₅), so whether a level near an edge is in a real film's gap isn't settled.", "check_against_measurements": "In HSE06, eleven vertical levels in amorphous oxides were 0.9 eV from measured absorption, photoemission and detrapping energies (root mean square), which misses our bar of 0.6, though an absorption also has the attraction that these leave out. The error in a change was 1.2 eV, against 2.1 for predicting none. HSE06's thermodynamic levels in two silicate glasses failed against redox potentials in melts: under 80% of pairs were in order, and changes were worse than predicting none. A melt compensates each charge and these cells don't, and the errors follow the defect's charge, by about 1 eV for each unit.", "definitions": "A level is the Fermi level at which two relaxed charges are equal in energy, whatever barrier lies between them. A vertical level keeps the atoms of its first charge, and has no attraction between electron and hole. Each method's edges are its own highest filled and lowest empty levels of the same cell with nothing added. They can be tail states, and they and the film's own traps can lie on the miscoordinated atoms that a fast quench leaves. U is the level at which a charge gains an electron less that at which it loses one. It is given only at sites where every carrier is on or beside the defect, and the spin on the W changes in both steps with no bond between anions made or broken, so its mean needn't be the difference of the mean levels. A carrier counts as spread if under about half of it lies in a sphere of 15 atoms' volume. So small a cell can't hold a shallow, hydrogen-like state. A state with no unpaired electron is spin-restricted. Each method has its own state of each charge, which is the lowest that it found, except that one with a spread carrier has to be 0.7 eV lower to count, and one with a carrier trapped elsewhere 0.5 eV. Charges that weren't tried can be lower, as the film itself can trap further carriers. A bond is any contact within 0.45 Å of the covalent radii's sum that no third atom bridges at over 80°. Formation energies have the Fermi level at the method's own valence edge, and exchange atoms with bcc W and hcp Hf. They leave out what the glass itself gained, where undoing the defect shows a gain. If the W held all the change, its formal valence would be the charge plus 4.", "charges_tried": ["+2", "+1", "0", "−1"], "sites": 6, "levels": [{"charges": "+2/+1", "above_valence_edge_in_hse06_ev": {"mean": 2.58, "standard_deviation": 0.35, "sites": 6}, "below_conduction_edge_in_hse06_ev": {"mean": 3.15, "standard_deviation": 0.34, "sites": 6}, "above_valence_edge_by_site_in_hse06_ev": [2.36, 2.77, 2.82, 2.02, 2.96, 2.54], "above_valence_edge_in_r2scan_ev": {"mean": 1.93, "standard_deviation": 0.33, "sites": 6}}, {"charges": "+1/0", "above_valence_edge_in_hse06_ev": {"mean": 3.52, "standard_deviation": 0.15, "sites": 6}, "below_conduction_edge_in_hse06_ev": {"mean": 2.21, "standard_deviation": 0.2, "sites": 6}, "above_valence_edge_by_site_in_hse06_ev": [3.56, 3.49, 3.57, 3.24, 3.69, 3.6], "above_valence_edge_in_r2scan_ev": {"mean": 2.78, "standard_deviation": 0.15, "sites": 6}}, {"charges": "0/−1", "above_valence_edge_in_hse06_ev": {"mean": 4.63, "standard_deviation": 0.45, "sites": 6}, "below_conduction_edge_in_hse06_ev": {"mean": 1.1, "standard_deviation": 0.58, "sites": 6}, "above_valence_edge_by_site_in_hse06_ev": [4.03, 4.37, 4.7, 4.38, 5.18, 5.12], "above_valence_edge_in_r2scan_ev": {"mean": 3.82, "standard_deviation": 0.4, "sites": 6}}], "vertical_levels": [{"from_charge": "+2", "to_charge": "+1", "above_valence_edge_in_hse06_ev": {"mean": 3.79, "standard_deviation": 0.44, "sites": 6}, "below_conduction_edge_in_hse06_ev": {"mean": 1.94, "standard_deviation": 0.44, "sites": 6}, "above_valence_edge_by_site_in_hse06_ev": [3.37, 4.17, 4.27, 3.18, 4.02, 3.71]}, {"from_charge": "+1", "to_charge": "+2", "above_valence_edge_in_hse06_ev": {"mean": 1.43, "standard_deviation": 0.33, "sites": 6}, "below_conduction_edge_in_hse06_ev": {"mean": 4.3, "standard_deviation": 0.33, "sites": 6}, "above_valence_edge_by_site_in_hse06_ev": [1.37, 1.4, 1.59, 0.89, 1.9, 1.44]}, {"from_charge": "+1", "to_charge": "0", "above_valence_edge_in_hse06_ev": {"mean": 4.78, "standard_deviation": 0.08, "sites": 6}, "below_conduction_edge_in_hse06_ev": {"mean": 0.95, "standard_deviation": 0.14, "sites": 6}, "above_valence_edge_by_site_in_hse06_ev": [4.8, 4.88, 4.83, 4.64, 4.77, 4.74]}, {"from_charge": "0", "to_charge": "+1", "above_valence_edge_in_hse06_ev": {"mean": 2.25, "standard_deviation": 0.27, "sites": 6}, "below_conduction_edge_in_hse06_ev": {"mean": 3.48, "standard_deviation": 0.36, "sites": 6}, "above_valence_edge_by_site_in_hse06_ev": [1.99, 2.16, 2.36, 1.91, 2.6, 2.47]}, {"from_charge": "0", "to_charge": "−1", "above_valence_edge_in_hse06_ev": {"mean": 5.82, "standard_deviation": 0.34, "sites": 5}, "below_conduction_edge_in_hse06_ev": {"mean": -0.04, "standard_deviation": 0.33, "sites": 5}, "above_valence_edge_by_site_in_hse06_ev": [5.88, 5.63, 5.78, 5.45, 6.35, null], "notes_on_hse06": ["At 2 of the 6 sites it lies within the conduction band.", "At 1 of the 6 sites there is no value, as a carrier lay away from the defect, the orbital nearest the gap wasn't the defect's, the changed state wasn't found on it, or a calculation failed. The mean leaves such sites out."]}, {"from_charge": "−1", "to_charge": "0", "above_valence_edge_in_hse06_ev": {"mean": 3.3, "standard_deviation": 0.27, "sites": 6}, "below_conduction_edge_in_hse06_ev": {"mean": 2.43, "standard_deviation": 0.39, "sites": 6}, "above_valence_edge_by_site_in_hse06_ev": [2.87, 3.2, 3.55, 3.24, 3.62, 3.32]}], "u_by_charge_in_hse06_ev": {"+1": {"mean": 0.95, "standard_deviation": 0.24, "sites": 6}, "0": {"mean": 1.11, "standard_deviation": 0.39, "sites": 6}}, "states_in_hse06": [{"charge": "+2", "sites_where_it_is_the_lowest_of_the_charges_tried_somewhere_in_the_gap": 6, "sites_by_unpaired_electrons": {"0": 6}, "bonds_of_the_added_W": {"O": {"mean_number": 6.5, "mean_length_angstrom": 1.97}}, "formation_energy_in_r2scan_ev": {"mean": 1.7, "standard_deviation": 0.4, "sites": 6}}, {"charge": "+1", "sites_by_where_its_carriers_lie": {"on or beside the defect": 6}, "sites_where_it_is_the_lowest_of_the_charges_tried_somewhere_in_the_gap": 6, "sites_by_unpaired_electrons": {"1": 6}, "sites_by_element_with_most_spin": {"W": 6}, "spin_on_the_added_W_where_the_state_has_unpaired_electrons": {"mean": 0.75, "standard_deviation": 0.01, "sites": 6}, "bonds_of_the_added_W": {"O": {"mean_number": 6.5, "mean_length_angstrom": 2.03}}, "formation_energy_in_r2scan_ev": {"mean": 3.62, "standard_deviation": 0.18, "sites": 6}}, {"charge": "0", "sites_by_where_its_carriers_lie": {"on or beside the defect": 6}, "sites_where_it_is_the_lowest_of_the_charges_tried_somewhere_in_the_gap": 6, "sites_by_unpaired_electrons": {"2": 6}, "sites_by_element_with_most_spin": {"W": 6}, "spin_on_the_added_W_where_the_state_has_unpaired_electrons": {"mean": 1.5, "standard_deviation": 0.02, "sites": 6}, "bonds_of_the_added_W": {"O": {"mean_number": 6.5, "mean_length_angstrom": 2.09}}, "formation_energy_in_r2scan_ev": {"mean": 6.4, "standard_deviation": 0.21, "sites": 6}}, {"charge": "−1", "sites_by_where_its_carriers_lie": {"on or beside the defect": 6}, "sites_where_it_is_the_lowest_of_the_charges_tried_somewhere_in_the_gap": 6, "sites_by_unpaired_electrons": {"3": 5, "1": 1}, "sites_by_element_with_most_spin": {"W": 6}, "spin_on_the_added_W_where_the_state_has_unpaired_electrons": {"mean": 1.96, "standard_deviation": 0.55, "sites": 6}, "bonds_of_the_added_W": {"O": {"mean_number": 6.2, "mean_length_angstrom": 2.13}}, "formation_energy_in_r2scan_ev": {"mean": 10.23, "standard_deviation": 0.45, "sites": 6}}], "film": {"cells": 6, "atoms_in_a_cell": {"Al": 28, "Hf": 14, "O": 70}, "atoms_of_all_its_cells_by_number_of_bonds_in_r2scan": {"Al": {"4": 67, "5": 84, "6": 17}, "Hf": {"5": 4, "6": 35, "7": 39, "8": 6}, "O": {"2": 12, "3": 315, "4": 93}}, "density_in_r2scan_rvv10_g_per_cm3": 5.79, "static_dielectric_constant_in_r2scan": 13.41, "electronic_dielectric_constant_in_r2scan": 3.41, "gap_in_hse06_ev": 5.73, "gap_in_r2scan_ev": 4.59, "cells_found_to_trap_one_hole_stably_with_nothing_added_in_hse06": "6 of 6", "level_of_that_hole_above_valence_edge_in_hse06_ev": {"mean": 0.83, "standard_deviation": 0.22, "sites": 6}, "cells_found_to_trap_one_electron_stably_with_nothing_added_in_hse06": "6 of 6", "level_of_that_electron_above_valence_edge_in_hse06_ev": {"mean": 5.22, "standard_deviation": 0.3, "sites": 6}}, "run_times": ["a batch of r²SCAN relaxations in our DFT code, 85 runs (112 atoms): 14 to 906 s each on 16 vCPUs (AMD EPYC, Intel Xeon).", "a batch of r²SCAN single points in our DFT code, 6 runs (112 atoms): 10 to 14 s each on 16 vCPUs (AMD EPYC).", "a batch of HSE06 relaxations in our DFT code, 36 runs (112 atoms): 60 to 969 s each on 16 vCPUs (AMD EPYC).", "a batch of HSE06 single points in our DFT code, 12 runs (112 atoms): 27 to 1,730 s each on 16 vCPUs (AMD EPYC)."]}